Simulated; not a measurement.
{"material": "ZnO with Mg on 16.7% of the cation sites, as a (0001) film at +1% biaxial strain", "series": ["ZnO with 8 Mg on cation sites, in a cell of 48 formula units, as a film: the strain changes", "ZnO with n Mg on cation sites, in a cell of 48 formula units, as a film at +1% strain: the number n changes"], "method": "Plane-wave PAW DFT in our DFT code, with static nuclei, in a neutral periodic cell of 48 formula units, Zn40Mg8O48. Structures were searched with the learned potential PET-MAD, which also proposed the steps, and relaxed on r²SCAN+rVV10's forces at the k-point (¼, ¼, ¼). Values in r²SCAN, PBEsol and LDA are each relaxed again in that functional, on its own lattice, and HSE06's are single points on the r²SCAN+rVV10 structures. Energies, gaps and charges are taken on four k-points that include Γ, after a search for lower electronic states, which also tries spin in the main method, and in the others if the gap is narrow. A gap is between the last filled and the first empty level there, a defect's included. The smooth cutoff is centred at 570 eV, or 510 eV in HSE06. The film is a bulk cell with no surfaces, whose plane is held at this strain from the same composition's stress-free wurtzite phase (positive is tensile). Its height is free. The cations are in one fixed quasi-random arrangement. Coordinations are Hoppe's effective ones, with their weighted bond lengths. The layered structure is the wurtzite's own cell, relaxed with each column's mean buckling held at zero, so it needn't be a minimum. Two cells' levels are lined up by the mean electrostatic potential at their O atoms. There is no vibrational, surface or interface energy.", "known_errors": ["The checks against measurements give mean differences, for r²SCAN+rVV10 unless another method is named. Our marks were set beforehand. A value's is in brackets, and changes between compositions or stresses have to be within 50% of their size, with 80% going the right way.", "The lattice constant a, against AlScN and GaScN films: 0.8% off on 13 values (mark 1%); the changes are 31% off; 9 of 9 go the right way. This met our marks.", "The ratio c/a, against AlScN, AlBN, GaScN and ZnMgO films: 0.9% off on 20 values (mark 1.5%); the changes are 33% off; 12 of 12 go the right way. This met our marks.", "The HSE06 gap, against AlScN, AlBN, AlYN and ZnMgO films: 12% off on 13 values (mark 10%); the changes are 39% off; 7 of 8 go the right way. This missed our marks.", "The dopant's share past which rock salt is lower than wurtzite, against where it first appears in films: 33% off on 4 values (mark 25%). This missed our marks. It's 49% against 35 to 40% in AlScN, 37% against 58% in ZnMgO, and 19% against 30% in AlCrN.", "Other dopants weren't checked, nor the effects of vacancies or strain.", "VASP's r²SCAN+rVV10 differs by 1% on 7 energies (of 339 meV per formula unit on average).", "In undoped crystals, on 33 energies (of 350 meV per formula unit on average), the differences from the RPA are 3% for r²SCAN+rVV10, 5% for r²SCAN, 9% for PBEsol, 6% for LDA and 4% for HSE06.", "A doped cell's stress-free phases are searched twice, the second time harder. So a lower form may remain.", "Another quasi-random arrangement of the dopants changed 36 energies between phases by 5% on average, and 27 meV per formula unit at most."], "energy_over_the_wurtzite_phase_meV_per_formula_unit": {"layered hexagonal (held flat)": {"r²SCAN+rVV10": 172.3, "r²SCAN": 175.4, "PBEsol": 173.6, "LDA": 185.6, "HSE06": 210.1, "methods_agree_on_the_sign": "yes"}}, "lowest_of_these": {"r²SCAN+rVV10": "wurtzite", "r²SCAN": "wurtzite", "PBEsol": "wurtzite", "LDA": "wurtzite", "HSE06": "wurtzite"}, "changes": {"from": "ZnO with Mg on 16.7% of the cation sites, as a (0001) film at 0% biaxial strain", "the layered hexagonal (held flat) phase's energy over the wurtzite phase's, in meV per formula unit": {"r²SCAN+rVV10": -53.3, "r²SCAN": -50.2, "PBEsol": -47.8, "LDA": -53.6, "HSE06": -50.5, "methods_agree_on_the_sign": "yes"}, "the wurtzite phase's gap, in eV": {"r²SCAN+rVV10": 0.01, "r²SCAN": 0.0, "PBEsol": 0.0, "LDA": 0.0, "HSE06": 0.0, "methods_agree_on_the_sign": "too close to tell"}, "the wurtzite phase's last filled and first empty levels, in eV": {"HSE06": [-0.04, -0.04]}}, "phases": {"wurtzite": {"search": "PET-MAD relaxed 17 starts, of which 17 kept this phase, and r²SCAN+rVV10 refined 1.", "r²SCAN+rVV10": {"a_A": 3.264, "c_A": 5.122, "c_over_a": 1.569, "mean_u": 0.3868, "least_and_most_buckling_of_a_column_A": [0.58, 0.59], "volume_per_cation_site_A3": 23.63, "by_element": {"Zn": {"coordination": 4.0, "bond_A": 1.975, "bader_charge_e": 1.28}, "Mg": {"coordination": 4.0, "bond_A": 1.967, "bader_charge_e": 1.74}, "O": {"coordination": 4.0, "bond_A": 1.974, "bader_charge_e": -1.36}}, "mean_stress_in_the_plane_GPa": 2.1}, "r²SCAN": {"a_A": 3.273, "c_A": 5.137}, "PBEsol": {"a_A": 3.269, "c_A": 5.143}, "LDA": {"a_A": 3.227, "c_A": 5.082}, "gap_eV": {"r²SCAN+rVV10": 1.63, "r²SCAN": 1.67, "PBEsol": 1.11, "LDA": 1.21, "HSE06": 2.96}}, "layered hexagonal (held flat)": {"r²SCAN+rVV10": {"a_A": 3.264, "c_A": 4.69, "c_over_a": 1.437, "mean_u": 0.5, "least_and_most_buckling_of_a_column_A": [0.0, 0.0], "volume_per_cation_site_A3": 21.63, "by_element": {"Zn": {"coordination": 3.4, "bond_A": 1.905, "bader_charge_e": 1.3}, "Mg": {"coordination": 4.1, "bond_A": 1.941, "bader_charge_e": 1.74}, "O": {"coordination": 3.5, "bond_A": 1.911, "bader_charge_e": -1.37}}, "mean_stress_in_the_plane_GPa": -16.5}, "r²SCAN": {"a_A": 3.273, "c_A": 4.727}, "PBEsol": {"a_A": 3.269, "c_A": 4.745}, "LDA": {"a_A": 3.227, "c_A": 4.668}, "gap_eV": {"r²SCAN+rVV10": 1.91, "r²SCAN": 1.94, "PBEsol": 1.38, "LDA": 1.52, "HSE06": 3.31}, "last_filled_and_first_empty_levels'_shifts_from_the_wurtzite_phase_eV": {"HSE06": [0.11, 0.46]}}}, "r²SCAN+rVV10_structure_of_the_wurtzite_phase": {"cell_A": [[9.792, 0.0, 0.0], [0.0, 11.307, 0.0], [0.0, 0.0, 10.244]], "fractional_positions": {"Zn": "0.0000 0.9997 0.9991; 0.1667 0.2498 0.9993; 0.9995 0.1665 0.2496; 0.1662 0.4167 0.2497; 0.9996 0.9996 0.4995; 0.1665 0.2503 0.4995; 0.0002 0.1674 0.7494; 0.1689 0.4173 0.7495; 0.0013 0.5003 0.0001; 0.1662 0.7503 0.0002; 0.0001 0.6673 0.2494; 0.1649 0.9166 0.2499; 0.9991 0.4988 0.4999; 0.1660 0.7505 0.5001; 0.0000 0.6671 0.7489; 0.1667 0.9170 0.7496; 0.3332 0.9998 0.0014; 0.5005 0.2508 0.0002; 0.3333 0.1678 0.2501; 0.5015 0.4163 0.2516; 0.5001 0.2495 0.4996; 0.3339 0.1652 0.7500; 0.3341 0.4993 0.0031; 0.4984 0.7510 0.0008; 0.5016 0.9163 0.2504; 0.5007 0.7498 0.5008; 0.4988 0.9160 0.7502; 0.8329 0.2492 0.9996; 0.6674 0.1651 0.2502; 0.6668 0.9991 0.5012; 0.8332 0.2505 0.5004; 0.6663 0.1673 0.7497; 0.8338 0.4177 0.7514; 0.6651 0.4996 0.0012; 0.8348 0.7506 0.9999; 0.8333 0.9166 0.2498; 0.6684 0.5003 0.5011; 0.8325 0.7493 0.4998; 0.6670 0.6670 0.7512; 0.8345 0.9163 0.7500", "Mg": "0.3333 0.0000 0.4984; 0.4994 0.4163 0.7491; 0.3327 0.6687 0.2502; 0.3324 0.5002 0.4993; 0.3324 0.6661 0.7507; 0.6665 0.0000 0.9984; 0.8331 0.4159 0.2483; 0.6663 0.6673 0.2483", "O": "0.9995 0.0002 0.1926; 0.1663 0.2501 0.1928; 0.9997 0.1665 0.4432; 0.1666 0.4168 0.4433; 0.0001 0.0005 0.6930; 0.1674 0.2500 0.6934; 0.0000 0.1666 0.9428; 0.1676 0.4168 0.9434; 0.9995 0.5000 0.1935; 0.1665 0.7503 0.1933; 0.9997 0.6661 0.4434; 0.1667 0.9170 0.4433; 0.0006 0.4998 0.6935; 0.1671 0.7501 0.6938; 0.0002 0.6666 0.9425; 0.1670 0.9169 0.9431; 0.3334 0.0001 0.1954; 0.5008 0.2500 0.1937; 0.3332 0.1665 0.4433; 0.5000 0.4171 0.4458; 0.3332 0.9995 0.6908; 0.4998 0.2501 0.6934; 0.3337 0.1664 0.9437; 0.4995 0.4168 0.9416; 0.3341 0.5011 0.1967; 0.4996 0.7498 0.1941; 0.3330 0.6666 0.4429; 0.5000 0.9167 0.4440; 0.3346 0.5009 0.6916; 0.4992 0.7490 0.6945; 0.3328 0.6660 0.9435; 0.4997 0.9172 0.9436; 0.6669 0.9995 0.1908; 0.8331 0.2498 0.1932; 0.6669 0.1658 0.4437; 0.8331 0.4163 0.4409; 0.6667 0.9997 0.6951; 0.8333 0.2509 0.6936; 0.6663 0.1663 0.9432; 0.8334 0.4169 0.9453; 0.6673 0.5004 0.1943; 0.8331 0.7499 0.1934; 0.6665 0.6664 0.4411; 0.8330 0.9163 0.4432; 0.6665 0.5000 0.6946; 0.8331 0.7499 0.6931; 0.6664 0.6671 0.9453; 0.8330 0.9169 0.9432"}}, "run_times": ["one phase's search with PET-MAD, and its r²SCAN+rVV10 relaxations in our DFT code (96 atoms): 92 s on 4 vCPUs (AMD EPYC).", "one phase's search with PET-MAD, and its r²SCAN+rVV10 relaxations in our DFT code (96 atoms): 80 s on 8 vCPUs (AMD EPYC).", "one phase's r²SCAN+rVV10 relaxations in our DFT code as a clamped film, with starts and steps from PET-MAD (96 atoms): 99 s on 8 vCPUs (AMD EPYC).", "one route's r²SCAN+rVV10 relaxations and elastic bands in our DFT code, with starts and steps from PET-MAD (96 atoms): 602 s on 8 vCPUs (Intel Xeon).", "r²SCAN+rVV10 single points in our DFT code, with a search for lower electronic states and Bader charges (96 atoms): 347 s on 8 vCPUs (AMD EPYC).", "the phases, bands and saddle relaxed again in r²SCAN, in our DFT code, with steps from PET-MAD (96 atoms): 784 s on 8 vCPUs (Intel Xeon).", "r²SCAN single points in our DFT code, with a search for lower electronic states (96 atoms): 138 s on 8 vCPUs (Intel Xeon).", "the phases, bands and saddle relaxed again in PBEsol, in our DFT code, with steps from PET-MAD (96 atoms): 650 s on 8 vCPUs (Intel Xeon).", "PBEsol single points in our DFT code, with a search for lower electronic states (96 atoms): 116 s on 8 vCPUs (Intel Xeon).", "the phases, bands and saddle relaxed again in LDA, in our DFT code, with steps from PET-MAD (96 atoms): 762 s on 8 vCPUs (Intel Xeon).", "LDA single points in our DFT code, with a search for lower electronic states (96 atoms): 104 s on 8 vCPUs (Intel Xeon).", "HSE06 single points in our DFT code, with a search for lower electronic states (96 atoms): 2,335 s on 16 vCPUs (Intel Xeon)."]}